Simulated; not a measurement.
{"material": "anatase TiO₂ with 1 In for Ti and 1 V for Ti in 8 formula units, in the lowest arrangement found, stress-free", "wanted": "its permittivity, soft modes and gap, as a capacitor's dielectric", "series": ["anatase TiO₂ with 1 M for Ti and 1 V for Ti in 8 formula units, in the lowest arrangement found, stress-free: M changes", "anatase TiO₂ with 1 In for Ti in 8 formula units, made neutral, in the lowest arrangement found, stress-free: what makes it neutral changes", "anatase TiO₂ with 1 In for Ti and 1 M for Ti in 8 formula units, in the lowest arrangement found, stress-free: M changes", "anatase TiO₂ with n times 1 In for Ti and 1 V for Ti, in the lowest arrangement found, stress-free: the share changes"], "method": "Plane-wave PAW DFT in VASP 6.6.1 (a patched build, r10), at 0 K and without spin, in a neutral periodic cell, Ti₆InVO₁₆. It has a cutoff of 600 eV, mostly the GW potentials, a correction for Pulay stress, and 8 k-points, moved a quarter of a step off Γ. The learned potential PET-MAD relaxed all 3 distinct arrangements of the added and missing atoms. It then searched for distortions from 40 shaken starts, and PBEsol relaxed its lowest 3 minima and went on from the lowest. As the cell repeats, its added In and V atoms form endless sheets of sites under 4 Å apart. Each functional relaxed the atoms and the lattice itself, and went on downhill wherever a vibration at Γ was unstable, alone or with a strain, whose stiffness was taken from the learned potential. So only distortions with this cell's period were tried. Force constants are by central differences: along all 69 directions in PBEsol, and along the soft and polar ones (16 in r²SCAN+rVV10 and 16 in the LDA) in the others, with PBEsol's between the rest. Optical permittivities and Born charges are by perturbation theory, which VASP doesn't have for meta-GGAs. So each permittivity that is labelled r²SCAN+rVV10 has that functional's structure and forces, but PBEsol's optical part and Born charges on that structure. For fields of 1 MV/cm, the atoms are relaxed at fixed strain under the field's forces on their zero-field Born charges, with the symmetry that the field leaves. Gaps are on a finer mesh through Γ. A hybrid's is for the r²SCAN+rVV10 structure, as PBEsol's gap there plus the hybrid's change from it on a coarse mesh. The dielectric-dependent hybrid is PBE0 with its share of exact exchange set to 1 over PBEsol's mean optical permittivity there.", "definitions": "Permittivities are relative and at fixed strain, for one domain with classical ions at 0 K, and have no part from moving walls, hopping defects or carriers. a, b and c are the conventional axes of the ideal anatase structure, as this cell deforms them. Where it shears them, values along a, b and c are along the three perpendicular directions that lie nearest to them. A mean is a third of the trace. A numerical range is for every force constant being 0.1 eV/Å² stiffer or softer, and a permittivity is given as over a value where a direction that carries a dipole is too flat to resolve. The permittivity between two fields is the change in electric displacement over the change in field, each applied to the relaxed cell. An axis's soft mode is the lowest transverse vibration that gives at least a tenth of the ions' permittivity along it, or else the one that gives most. Where several give about a tenth, a slight change in the forces can change which that is. A negative frequency is an imaginary one. A polar distortion is one that allows a polarisation which the ions on their ideal sites wouldn't, and may be only a dopant's off-centring. Shifts are from the nearest ideal sites, less the anions' mean shift. Their polarisation has no part from the electrons, and includes that of the atoms that move around a dopant or vacancy, which isn't ferroelectricity. Space groups hold within 0.012 Å, and coordinations are Hoppe's effective ones. A cell's framework is the bonds of the cations on Ti's sites, up to 1.3 times each one's mean length. The cell counts as its phase while it keeps most of the ideal framework's bonds, gains few others, and keeps roughly its shape, so it may be tilted, distorted, or rebuilt around a dopant.", "known_errors": ["Against measurements, where the first method is judged by marks that were set beforehand. In these checks alone, a cell with any polar distortion counts as having a 1/ε of 0, since none of the measured crystals is ferroelectric.", "1/ε of rutile, anatase, SnO₂ and GeO₂ at room temperature, in r²SCAN+rVV10, PBEsol and the LDA: 7 values are off by a mean 27%, 31% and 21%, or with signs −23%, −31% and −19% (mark 20%). That misses.", "1/ε of rutile, titanates and BaZrO₃ under 50 K, in r²SCAN+rVV10, PBEsol and the LDA: 6 values are off by a mean 32%, 49% and 31%, or with signs −27%, −49% and −2.7% (mark 20%). That misses.", "1/ε between undoped oxides or their axes, in r²SCAN+rVV10, PBEsol and the LDA: 20 changes are off by 23%, 24% and 26% of their mean size (mark 50%); the sign is right in 20, 20 and 20 of 20 (mark 80%). That passes. Scored again afterwards, with each polar cell's own permittivity: 20 changes are off by 24%, 26% and 26% of their mean size; the sign is right in 20, 19 and 20 of 20.", "1/ε with doping or alloying, in rutile, perovskites and MgO, where Al in rutile has only a sign, in r²SCAN+rVV10, PBEsol and the LDA: 7 changes are off by 132%, 122% and 136% of their mean size (mark 50%); the sign is right in 8, 5 and 7 of 10 (mark 80%). That misses. Scored again afterwards, with each polar cell's own permittivity: 7 changes are off by 62%, 72% and 63% of their mean size; the sign is right in 8, 6 and 7 of 10.", "SrTiO₃'s permittivity between ±1 MV/cm at room temperature, from a fit that is probably extrapolated, and which of two directions in rutile a field lowers more, in r²SCAN+rVV10, PBEsol and the LDA: 1 value is off by 39%, 54% and 17%, or with signs 39%, 54% and 17% (mark 30%); the sign is right in 1, 1 and 1 of 1 (mark 100%). That misses.", "Undoped oxides' soft modes at room temperature, in r²SCAN+rVV10, PBEsol and the LDA: 11 values are off by a mean 17%, 27% and 15%, or with signs −14%, −27% and −9% (mark 15%). That misses.", "Undoped oxides' lattice constants at room temperature, in r²SCAN+rVV10, PBEsol and the LDA: 12 values are off by a mean 0.2%, 0.3% and 1.2%, or with signs −0.2%, −0.3% and −1.2% (mark 0.5%). That passes.", "Undoped oxides' optical permittivity, which for the first method is PBEsol's on its structure, in r²SCAN+rVV10, PBEsol and the LDA: 7 values are off by a mean 15%, 16% and 15%, or with signs 15%, 16% and 15% (mark 10%). That misses.", "Undoped oxides' gaps, mostly optical ones, in HSE06, the dielectric-dependent hybrid, r²SCAN+rVV10, PBEsol and the LDA: 18 values are off by a mean 8%, 6%, 29%, 42% and 40%, or with signs −2.6%, 3.0%, −29%, −42% and −40% (mark 10%); 11 changes are off by 38%, 20%, 38%, 48% and 43% of their mean size (mark 50%); the sign is right in 10, 11, 10, 9 and 10 of 11 (mark 80%). That passes.", "A ferroelectric cell's permittivity is that of one frozen domain. So a dopant or strain that makes it more polar can lower it here, and yet raise it at room temperature, by bringing the Curie point nearer. No such permittivity has a check against measurements.", "A finer k-mesh moved a soft mode's force constant by up to 0.1 eV/Å² in rutile, anatase and SrTiO₃, which is about 3% of a permittivity of 100, and 30% of one of 1,000. Equivalent axes can differ by as much. Four cases were repeated whole on finer meshes, which moved their gaps by under 1%.", "In the first 63 repeats in Quantum ESPRESSO, with other potentials, PBEsol's 1/ε differed by a median 3%. Soft crystals differed more: KTaO₃'s permittivity was about 330 here and 2,500 there, and BaO's 109 and 75.", "A doped cell is one arrangement, and not an average over them. So the arrangement, and the cell's shape, can decide the sign of a change, and of a trend with the share.", "The learned potential slightly favours polar forms. Of the first 135 cells that were searched again from another seed, two ended lower, by 1 and 4 meV per formula unit. "], "doubts": ["Some of these results are doubtful; see the notes after them."], "static_permittivity_along_a_b_c": {"r²SCAN+rVV10": [43.9, 116, 19.9], "PBEsol": [46.2, 127, 20.5], "LDA": [40.1, 70.0, 19.6]}, "mean_static_permittivity": {"r²SCAN+rVV10": 60.1, "PBEsol": 64.7, "LDA": 43.2}, "optical_permittivity_along_a_b_c": {"PBEsol on the r²SCAN+rVV10 structure": [6.38, 6.76, 5.79], "PBEsol": [6.36, 6.71, 5.76], "LDA": [6.43, 6.79, 5.84]}, "along b (the most polarisable axis in PBEsol)": {"static_permittivity's_numerical_range": {"r²SCAN+rVV10": [105, 132], "PBEsol": [113, 148], "LDA": [67.0, 73.7]}, "permittivity_between_fields_of_±1_MV_per_cm": {"r²SCAN+rVV10": 80.7, "PBEsol": 83.1, "LDA": 63.3}, "polarisation_gained_in_each_field_uC_per_cm2": {"r²SCAN+rVV10": [7.06, 7.06], "PBEsol": [7.27, 7.27], "LDA": [5.52, 5.52]}, "energy_stored_in_each_field_J_per_cm3": {"r²SCAN+rVV10": [3.03, 3.03], "PBEsol": [3.06, 3.06], "LDA": [2.61, 2.61]}}, "soft_mode_along_a_b_c_per_cm": {"r²SCAN+rVV10": [241, 64, 348], "PBEsol": [234, 62, 336], "LDA": [245, 91, 349]}, "its_share_of_the_ions'_permittivity": {"r²SCAN+rVV10": [0.62, 0.53, 0.32], "PBEsol": [0.63, 0.66, 0.26], "LDA": [0.58, 0.42, 0.23]}, "the_cell's_lowest_and_highest_optical_vibration_per_cm": {"PBEsol": [34, 848]}, "gap_eV": {"r²SCAN+rVV10": 2.18, "PBEsol": 1.97, "LDA": 1.93, "HSE06": 3.37, "dielectric-dependent hybrid": 3.3}, "dielectric-dependent_hybrid's_share_of_exact_exchange": 0.158, "space_group": {"r²SCAN+rVV10": "Cmm2, with a polar distortion", "PBEsol": "Cmm2, with a polar distortion", "LDA": "Cmm2, with a polar distortion"}, "a_b_c_A": {"r²SCAN+rVV10": [3.806, 3.699, 10.06], "PBEsol": [3.8, 3.692, 10.129], "LDA": [3.766, 3.674, 9.996]}, "angles_deg": {"r²SCAN+rVV10": [90.0, 90.0, 90.0], "PBEsol": [90.0, 90.0, 90.0], "LDA": [90.0, 90.0, 90.0]}, "volume_per_formula_unit_A3": {"r²SCAN+rVV10": 35.41, "PBEsol": 35.53, "LDA": 34.57}, "mean_polar_shift_of_Ti_along_a_b_c_A": {"r²SCAN+rVV10": [0.0, 0.0, -0.006], "PBEsol": [0.0, 0.0, -0.003], "LDA": [0.0, 0.0, -0.011]}, "polarisation_of_the_ions'_shifts_by_formal_charges_uC_per_cm2": {"r²SCAN+rVV10": 8.8, "PBEsol": 8.6, "LDA": 9.1}, "what_explains_them_in_r²SCAN+rVV10": {"by_element": {"Ti": {"mean_bond_A": 1.939, "shortest_bond_A": 1.816, "coordination": 5.8, "largest_shift_A": 0.15, "mean_PBEsol_born_charge_along_a_b_c_e": [6.22, 7.0, 5.26]}, "In": {"mean_bond_A": 2.144, "shortest_bond_A": 2.077, "coordination": 5.8, "largest_shift_A": 0.01, "mean_PBEsol_born_charge_along_a_b_c_e": [4.11, 4.14, 3.75]}, "V": {"mean_bond_A": 1.798, "shortest_bond_A": 1.745, "coordination": 4.9, "largest_shift_A": 0.28, "mean_PBEsol_born_charge_along_a_b_c_e": [6.28, 4.48, 4.96]}, "O": {"largest_shift_A": 0.48, "mean_PBEsol_born_charge_along_a_b_c_e": [-2.98, -3.17, -2.51]}}, "framework's_bonds": {"ideal": 48, "lost": 1, "new": 0}, "valence_edge": {"over_the_mean_potential_at_the_oxygen_cores_eV": 122.67, "elements'_shares": {"O": 0.94, "Ti": 0.05}}, "conduction_edge": {"over_the_mean_potential_at_the_oxygen_cores_eV": 124.84, "elements'_shares": {"V": 0.8, "O": 0.11, "Ti": 0.06}}}, "changes": {"from": "anatase TiO₂, stress-free", "1000 over the mean static permittivity": {"r²SCAN+rVV10": -4.4, "PBEsol": -3.8, "LDA": 0.7, "methods_agree_on_the_sign": "no"}, "the permittivity between fields of ±1 MV/cm along the most polarisable axis": {"r²SCAN+rVV10": 23.4, "PBEsol": 20.5, "LDA": 10.2, "methods_agree_on_the_sign": "yes"}, "the gap, in eV": {"r²SCAN+rVV10": -0.37, "PBEsol": -0.17, "LDA": -0.18, "HSE06": -0.32, "dielectric-dependent hybrid": -0.2, "methods_agree_on_the_sign": "yes"}}, "r²SCAN+rVV10_structure": {"cell_A": [[3.806, 3.699, 0.0], [3.806, -3.699, 0.0], [-0.001, 0.0, -10.06]], "fractional_positions": {"Ti": "0.0000 0.5000 0.5041; 0.5000 0.0000 0.5041; 0.2449 0.2449 0.2599; 0.2548 0.7452 0.7337; 0.7452 0.2548 0.7337; 0.7551 0.7551 0.2599", "In": "0.0000 0.0000 0.0000", "V": "0.5000 0.5000 0.0262", "O": "0.0000 0.5000 0.3021; 0.0000 0.5000 0.6967; 0.0000 0.0000 0.7936; 0.5000 0.0000 0.3021; 0.2631 0.2631 0.0637; 0.2684 0.2684 0.4578; 0.5000 0.0000 0.6967; 0.0000 0.0000 0.2188; 0.2285 0.7715 0.5403; 0.2913 0.7087 0.9454; 0.5000 0.5000 0.7431; 0.7715 0.2285 0.5403; 0.7369 0.7369 0.0637; 0.7316 0.7316 0.4578; 0.7087 0.2913 0.9454; 0.5000 0.5000 0.2108"}}, "notes_on_the_results": {"doubts": ["In r²SCAN+rVV10, PBEsol and the LDA the cell is polar, so its permittivity may be a frozen ferroelectric's, and far from that at room temperature."]}, "run_times": ["a search with the learned potential PET-MAD (24 atoms): 110 s on 16 vCPUs (AMD EPYC).", "PBEsol relaxation in VASP, 4 runs (24 atoms): 163 to 430 s each on 16 vCPUs (AMD EPYC).", "PBEsol forces on displaced atoms in VASP, 2 runs (24 atoms): 1,312 to 1,902 s each on 16 vCPUs (AMD EPYC).", "r²SCAN+rVV10 relaxation in VASP (24 atoms): 1,078 s on 16 vCPUs (AMD EPYC).", "PBEsol permittivity and Born charges by perturbation theory in VASP, 2 runs (24 atoms): 978 to 1,066 s each on 16 vCPUs (Intel Xeon).", "r²SCAN+rVV10 forces on displaced atoms in VASP, 3 runs (24 atoms): 367 to 1,277 s each on 16 vCPUs (AMD EPYC, Intel Xeon).", "r²SCAN+rVV10 relaxation under constant forces in VASP (24 atoms): 1,249 s on 16 vCPUs (AMD EPYC).", "r²SCAN+rVV10 levels on a fine mesh in VASP (24 atoms): 747 s on 16 vCPUs (AMD EPYC).", "PBEsol relaxation under constant forces in VASP (24 atoms): 353 s on 16 vCPUs (AMD EPYC).", "PBEsol levels on a fine mesh in VASP, 2 runs (24 atoms): 282 to 350 s each on 16 vCPUs (AMD EPYC, Intel Xeon).", "LDA relaxation in VASP (24 atoms): 253 s on 16 vCPUs (AMD EPYC).", "LDA forces on displaced atoms in VASP, 2 runs (24 atoms): 126 to 748 s each on 16 vCPUs (AMD EPYC).", "LDA permittivity and Born charges by perturbation theory in VASP (24 atoms): 966 s on 16 vCPUs (Intel Xeon).", "LDA relaxation under constant forces in VASP (24 atoms): 179 s on 16 vCPUs (AMD EPYC).", "LDA levels on a fine mesh in VASP (24 atoms): 211 s on 16 vCPUs (Intel Xeon).", "HSE06 single point in VASP (24 atoms): 648 s on 32 vCPUs (AMD EPYC).", "dielectric-dependent hybrid single point in VASP (24 atoms): 749 s on 32 vCPUs (AMD EPYC)."]}